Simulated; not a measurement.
{"formula": "FrLuMnSe3", "space_group": "Cmcm", "property": "magnetic ordering temperature, exchange couplings and magnons", "method": {"name": "r²SCAN linear response, with a classical Monte Carlo", "program": "The DFT code and UppASD 6.0.2", "known_error": "On insulators it came within a fifth of the measured ordering temperature for 10 of 16 in our first test, but within a quarter for only 3 of 11 in a second, where it gave 0.5 to 5 times the measured one."}, "notes": ["The spins are turned slightly, with all the electrons free to relax, and the energy is mapped on E = −Σ J e·e over pairs of unit vectors, so a positive J favours parallel spins.", "The response is on a k-mesh of 36 points, with 252 empty bands and a smearing of 0.05 eV.", "The Curie–Weiss temperature is much rougher than an ordering temperature, and can have the wrong sign where couplings compete.", "A coupling's neighbours are the number of such pairs that an atom of its first site has, on average.", "With the same couplings, quantum spins S would have mean-field and Curie–Weiss temperatures (S + 1)/S times as large as these classical ones.", "For Cr, Mn, Fe and Ni, r²SCAN's couplings are about 1.1 to 1.7 times too strong (judging by Alaei et al., arXiv:2504.15764). Classical spins order too low, which partly hides that in the temperature.", "The values leave out spin–orbit coupling.", "The remaining notes are on the crystal's structure and ground state.", "Nearly all the compounds of Fr from which the hull is built are copies of like elements' compounds, so a missing competing phase is likelier than usual.", "Without a U, the gap in r²SCAN+rVV10 of a compound with moments on an open d shell can be several times too narrow.", "r²SCAN+rVV10 can choose the wrong magnetic order, or give one to a crystal that really has none."], "caution": "Some of these results are doubtful; see the notes after them.", "structure": {"cell": {"a": 4.109, "b": 16.135, "c": 10.84}, "sites": [["Fr", "4c", 0, 0.2598, 0.25], ["Lu", "4a", 0, 0, 0], ["Mn", "4c", 0, 0.5407, 0.25], ["Se", "4c", 0, 0.9487, 0.25], ["Se", "8f", 0, 0.3847, 0.5503]], "relaxed_in": "r²SCAN+rVV10", "starting_structure": "a guess, made by putting other elements into another crystal's structure, with its cell estimated from like compounds, by learned potentials and a fit to DFT's volumes"}, "values": {"neel_temperature_K": 113, "mean_field_temperature_K": 254, "curie_weiss_temperature_K": -314, "model_keeps_the_order": true, "magnon_bandwidth_meV": 30, "fastest_magnon_speed_km_per_s": 19, "mean_spins_with_what_they_induce_μB": {"Mn": 4.89}, "chief_couplings": [{"pair": "Mn–Mn", "distance_Å": 4.11, "neighbours": 2, "spins": "opposed", "J_meV": -22.0}, {"pair": "Mn–Mn", "distance_Å": 5.58, "neighbours": 2, "spins": "parallel", "J_meV": -4.0}, {"pair": "Mn–Mn", "distance_Å": 6.93, "neighbours": 4, "spins": "opposed", "J_meV": -7.3}, {"pair": "Mn–Mn", "distance_Å": 8.9, "neighbours": 4, "spins": "half opposed", "J_meV": -0.1}]}, "ground_state": {"method": "r²SCAN+rVV10", "program": "dft", "energy_above_hull_meV_per_atom": 0, "magnetic_order": "antiferromagnetic"}, "notes_on_the_results": {"notes": ["In this calculation it is an insulator.", "All of one atom's couplings add up to: Mn +65.7 meV. In such a sum each counts as positive where it favours this order. The model fades them out between 7 and 14 Å, and each sum is of the faded ones, though the chief couplings are given whole. In the model, parallel spins lie 73 meV per spin above this order, with the structure held.", "In the model this order is stable against every small turn, so no spiral, canting or other order lies lower.", "In one direction its order has next to no stiffness, since its layers or chains are hardly coupled or since couplings cancel, and a lone layer or chain of such spins never quite orders. So the Monte Carlo's figure is only an estimate: the temperature at which the order spreads across the finite sample that was simulated, or across one of its layers. Whether and where the real crystal orders would depend on its anisotropy and on quantum fluctuations, which are left out.", "The magnons are from linear spin-wave theory without anisotropy. The long waves' speed in the slowest direction couldn't be settled."]}, "run_times": {"this_property": ["r²SCAN single point (24 atoms, 24 k-points, spin-polarised, light settings): 40 s on 16 vCPUs (Intel Xeon).", "r²SCAN single point with exchange couplings (24 atoms, 36 k-points, spin-polarised): 11 min on 32 vCPUs (Intel Xeon).", "UppASD, classical Heisenberg Monte Carlo temperature scan with the model's ground state and spin waves (4 spins and 140 couplings per cell, supercells of some thousands of spins): 39 s on 16 vCPUs (AMD EPYC).", "Together these used 6.0 vCPU-hours."]}}